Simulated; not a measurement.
{"formula": "Ba2Al6O11", "space_group": "Pnnm", "property": "electronic permittivity and Born charges", "method": {"name": "HSE06 perturbation theory, with the ions held, on the structure from r²SCAN", "program": "dft", "known_error": "In our tests of HSE06 on 19 crystals without moments, the electronic permittivity was typically 2% from the measured one, and at worst 35% too low."}, "notes": ["The indices and the reflectance, at normal incidence, hold well below the gap and above the vibrations, and the polarisability is by Clausius and Mossotti's relation. A single permittivity is a mean over directions, and the single index and the reflectance follow from the mean electronic permittivity. The principal indices are listed lowest first, and the birefringence is their spread.", "Tensors have x along a and y in the plane of a and b, and a Born tensor is that of the atom at its site's listed position, with a row for each direction of the field. An element's sites are numbered in the structure's order.", "The structure's stability wasn't tested in HSE06.", "The remaining notes are on the crystal's structure and ground state.", "The gap in r²SCAN is typically 20 to 30% too narrow, by our tests."], "values": {"electronic_permittivity": 2.94, "refractive_index": 1.71, "principal_refractive_indices": [1.706, 1.71, 1.725], "birefringence": 0.019, "reflectance_below_the_gap": 0.069, "electronic_polarisability_Å3_per_formula_unit": 22.3, "electronic_permittivity_tensor": [[2.92, 0, 0], [0, 2.98, 0], [0, 0, 2.91]], "born_charges_e": [{"site": "Ba1", "mean": 2.65, "tensor": [[2.55, -0.14, 0], [-0.11, 2.76, 0], [0, 0, 2.65]]}, {"site": "Ba2", "mean": 2.7, "tensor": [[2.55, -0.04, 0], [-0.03, 3.13, 0], [0, 0, 2.43]]}, {"site": "Al1", "mean": 2.99, "tensor": [[3.05, 0.02, 0], [0.17, 2.88, 0], [0, 0, 3.04]]}, {"site": "Al2", "mean": 2.9, "tensor": [[3.23, 0.06, 0], [0.12, 2.47, 0], [0, 0, 2.98]]}, {"site": "Al3", "mean": 2.87, "tensor": [[2.98, 0.08, 0], [0.05, 2.48, 0], [0, 0, 3.14]]}, {"site": "Al4", "mean": 2.64, "tensor": [[2.61, 0.01, -0.03], [0.08, 2.66, -0.08], [0, -0.02, 2.65]]}, {"site": "Al5", "mean": 2.6, "tensor": [[2.54, 0.01, 0.04], [0.03, 2.74, 0.01], [0.09, 0.06, 2.5]]}, {"site": "O1", "mean": -2.0, "tensor": [[-1.72, 0.1, 0], [0.13, -1.74, 0], [0, 0, -2.56]]}, {"site": "O2", "mean": -2.01, "tensor": [[-2.08, 0.28, 0], [0.22, -1.98, 0], [0, 0, -1.96]]}, {"site": "O3", "mean": -1.95, "tensor": [[-2.0, -0.15, 0], [-0.12, -1.8, 0], [0, 0, -2.05]]}, {"site": "O4", "mean": -1.95, "tensor": [[-1.8, 0.16, 0.06], [0.13, -2.34, -0.32], [0.05, -0.34, -1.72]]}, {"site": "O5", "mean": -1.96, "tensor": [[-2.04, -0.18, -0.16], [-0.19, -2.08, -0.14], [-0.2, -0.1, -1.76]]}, {"site": "O6", "mean": -1.96, "tensor": [[-2.03, 0.33, -0.03], [0.28, -1.85, -0.12], [-0.08, -0.11, -1.99]]}, {"site": "O7", "mean": -1.97, "tensor": [[-2.0, 0.09, 0.15], [0.05, -1.9, -0.16], [0.12, -0.16, -2.01]]}]}, "structure": {"cell": {"a": 4.923, "b": 22.766, "c": 8.483}, "sites": [["Ba", "4g", 0.0305, 0.1558, 0], ["Ba", "4g", 0.3936, 0.6386, 0], ["Al", "2a", 0, 0, 0], ["Al", "2c", 0, 0.5, 0], ["Al", "4e", 0, 0, 0.3327], ["Al", "8h", 0.011, 0.4274, 0.3194], ["Al", "8h", 0.1129, 0.2869, 0.2039], ["O", "4g", 0.0649, 0.2953, 0], ["O", "4g", 0.3274, 0.4579, 0], ["O", "4g", 0.3338, 0.0565, 0], ["O", "8h", 0.011, 0.3501, 0.3058], ["O", "8h", 0.0365, 0.7792, 0.2644], ["O", "8h", 0.1519, 0.9538, 0.1626], ["O", "8h", 0.1763, 0.5461, 0.1601]], "relaxed_in": "r²SCAN", "starting_structure": "a guess, made by putting other elements into another crystal's structure, and relaxing or resizing it with learned potentials"}, "ground_state": {"method": "r²SCAN", "program": "dft", "energy_above_hull_meV_per_atom": 0, "magnetic_order": "none"}, "run_times": {"this_property": ["HSE06 single point (76 atoms, 6 k-points): 80 s on 16 vCPUs (Intel Xeon).", "HSE06 DFPT permittivity and Born charges with their ground state (76 atoms, 6 k-points, further k-points of its own for the field's response): 9.0 min on 32 vCPUs (Intel Xeon).", "Together these used 5.2 vCPU-hours."]}}